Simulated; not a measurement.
{"material": "bilayer NbSe₂Br₂ (group 12)", "family": "van der Waals bilayers", "design": {"layer": "NbSe2Br2 (group 12)"}, "joint": "bilayer NbSe₂Br₂ (group 12)", "method": "Two layers in vacuum, at 0 K, with their atoms and lattice relaxed in r²SCAN+rVV10 (PAW, 500 eV, and 700 eV for the lattice). They are also pressed up to 1.2 Å closer and relaxed again, and the lower minimum is kept. Stiffnesses are those between the layers' centres of mass, with each plane of atoms free to move as a whole, and that for shear is the mean of two directions. The parted layers keep the joint's lattice. Where a crystal has two unlike gaps that alternate, only one is calculated. Band gaps are found on a k-mesh, where any spin–orbit shift is r²SCAN's, and any shift to HSE06 is interpolated from a mesh that may be coarser. Energies and forces have no spin–orbit coupling or dipole correction. No other stacking, magnetic order or charge-density wave is sought.", "check_against_measurements": {"summary": "Against the shear modes of few-layer graphene, hBN and 18 stacks of chalcogenides, measured by Raman scattering or pump and probe, the mean shear stiffness was 38% off in a change between two of them, and it met the check's bar only without Bi₂Te₃ (Zhao et al., 2014), which had been set aside beforehand. It was too low in every case, and by 26 to 62% in the tellurides, among them MnBi₂Te₄ (Bartram et al., 2022), the only magnet or ternary, and one crystal's softer direction was threefold off (Froehlicher et al., 2017). Against breathing modes the normal stiffness was too low in 17 of 20 crystals, and most of its error is from Bi₂Te₃ and MnBi₂Te₄, whose measurements others contradict. The gap was 0.15 Å wider on average than 26 bulk crystals' (Crystallography Open Database), or 0.08 Å without the four whose outermost atoms are pnictogens. The work of separation missed its bar, and at 0.19 J/m² off in a change did no better than predicting none.", "properties": {"shear stiffness": {"bar": "met", "least_change_taken_as_resolved": "40%"}, "normal stiffness": {"bar": "missed, with an error in a change of 76% on all 20 crystals, against a bar of 28%, and 104% for predicting no change", "least_change_taken_as_resolved": "80%"}, "gap between the layers": {"bar": "missed, with an error in a change of 0.33 Å, against a bar of 0.15, and 0.64 for predicting no change", "least_change_taken_as_resolved": "0.35 Å"}}, "failed": {"work of separation": "an error in a change of 0.19 J/m², against a bar of 0.10 and 0.19 for predicting no change"}}, "start": "The layers began as they lie in a measured crystal, of space group 12 (the Crystallography Open Database's entry 4030178; European Journal of Solid State and Inorganic Chemistry 25, 77, 1988). Their gap began at 2.23 Å. Once relaxed, they were pressed 1.2 Å closer and relaxed again, which led to the same energy, within 0.002 J/m².", "spins": "The calculation has no spin polarisation.", "k_mesh": [10, 9], "values": {"normal_stiffness_GPa_per_nm": 42.6, "breathing_mode_per_cm": 26.2, "breathing_mode_share_of_rigid_motion": 0.99, "shear_stiffness_GPa_per_nm": 9.8, "shear_modes_per_cm": [12.4, 12.7], "gap_between_outermost_nuclei_angstrom": 2.253, "nearest_atoms": "Se–Se", "nearest_distance_angstrom": 3.61, "work_of_separation_J_per_m2": 0.234, "rigid_pull_angstrom_and_J_per_m2": [[-0.3595, 0.042], [-0.1795, 0.0087], [0.0005, 0.0], [0.1805, 0.0061], [0.3605, 0.0204], [0.5405, 0.0387], [0.7205, 0.0582], [0.9005, 0.0774], [1.0805, 0.0954]], "one_layer_as_it_lies_in_the_joint": {"method": "HSE06 plus r²SCAN's spin–orbit shift", "band_gap_eV": 2.1}, "bilayer": {"method": "HSE06 plus r²SCAN's spin–orbit shift", "band_gap_eV": 1.96}}, "structure_before_relaxing": {"lattice_angstrom": [[6.662, 0.0, 0.0], [-3.331, 5.8385, 0.0], [0.0, 0.0, 25.92]], "symbols": ["Nb", "Se", "Se", "Br", "Br", "Se", "Se", "Br", "Br", "Nb", "Nb", "Se", "Se", "Br", "Br", "Se", "Se", "Br", "Br", "Nb"], "positions_angstrom": [[3.331, 4.354, 9.672], [1.965, 0.0, 8.788], [0.085, 0.0, 7.5], [-1.239, 3.41, 11.2], [1.239, 3.41, 8.144], [6.577, 0.0, 11.845], [4.697, 0.0, 10.557], [2.092, 2.429, 11.2], [4.57, 2.429, 8.144], [0.0, 1.484, 9.672], [-0.698, 4.354, 16.248], [4.598, 0.0, 15.363], [2.718, 0.0, 14.075], [1.394, 3.41, 17.776], [3.872, 3.41, 14.72], [2.547, 0.0, 18.42], [0.668, 0.0, 17.132], [4.725, 2.429, 17.776], [0.541, 2.429, 14.72], [2.633, 1.484, 16.248]], "layer": [0, 0, 0, 0, 0, 0, 0, 0, 0, 0, 1, 1, 1, 1, 1, 1, 1, 1, 1, 1]}, "structure": {"lattice_angstrom": [[6.67, 0.0, 0.0], [-3.335, 5.8448, 0.0], [0.0, 0.0, 25.92]], "symbols": ["Nb", "Se", "Se", "Br", "Br", "Se", "Se", "Br", "Br", "Nb", "Nb", "Se", "Se", "Br", "Br", "Se", "Se", "Br", "Br", "Nb"], "positions_angstrom": [[3.334, 4.377, 9.648], [1.967, 0.0, 8.759], [0.084, 0.0, 7.467], [-1.247, 3.411, 11.178], [1.249, 3.417, 8.113], [6.577, 0.0, 11.833], [4.697, 0.0, 10.539], [2.088, 2.434, 11.178], [4.584, 2.428, 8.113], [-0.001, 1.468, 9.648], [-0.698, 4.377, 16.272], [4.609, 0.0, 15.381], [2.729, 0.0, 14.086], [1.387, 3.417, 17.807], [3.883, 3.411, 14.741], [2.552, 0.0, 18.453], [0.669, 0.0, 17.161], [4.722, 2.428, 17.807], [0.548, 2.434, 14.741], [2.637, 1.468, 16.272]], "layer": [0, 0, 0, 0, 0, 0, 0, 0, 0, 0, 1, 1, 1, 1, 1, 1, 1, 1, 1, 1]}, "run_times": ["r²SCAN+rVV10 relaxation of the lattice in the DFT code, 2 runs (20 atoms): 278 to 568 s each on 16 vCPUs (AMD EPYC).", "r²SCAN+rVV10 relaxation, 3 runs (10 to 20 atoms): 25 to 213 s each on 16 vCPUs (AMD EPYC, Intel Xeon).", "r²SCAN+rVV10 single points, 13 runs (20 atoms): 83 to 1,187 s each on 16 vCPUs (AMD EPYC, Intel Xeon).", "r²SCAN+rVV10 band edges, 4 runs (10 to 20 atoms): 11 to 28 s each on 16 vCPUs (AMD EPYC, Intel Xeon).", "r²SCAN spin–orbit band edges (10 atoms): 84 s on 16 vCPUs (AMD EPYC).", "HSE06 band edges, 2 runs (10 to 20 atoms): 64 to 125 s each on 16 vCPUs (AMD EPYC).", "r²SCAN spin–orbit band edges (20 atoms): 191 s on 60 vCPUs (AMD EPYC)."]}